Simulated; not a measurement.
{"material": "amorphous SiO₂/largely crystalline HfO₂ with an oxide layer of 50% La and 50% Ra", "family": "dipole layers between amorphous silica and largely crystalline hafnia", "design": {"dopant": "La", "codopant": "Ra", "share": 50}, "added_cations_1e14_per_cm2": {"La": 3.63, "Ra": 3.63}, "method": "Learned potentials made this structure. NEP89 quenched the two films, and PET-MAD relaxed them, and then, with every mass set to 25 u, melted the middle of the stack at 5000 K, held it at 3200 K for 4.5 ps, cooled it to 1400 K in 9 ps and then to 100 K, and relaxed it. r²SCAN at 500 eV (PAW, Γ point, dipole correction) then relaxed it for up to 12 steps, towards 0.12 eV/Å. Atoms tagged 0 stayed where the potentials put them, and those tagged 2 moved as one body. The undoped stacks' and crystalline oxides' values were calculated beforehand in the DFT code, with the same PAW files. A threshold shift is the vacuum step of a blank, which is the same stack with a layer of HfO₂, less this stack's.", "check_against_measurements": "This method missed its check: for six elements, differences between mean shifts were 0.32 V off, where 0.25 was allowed and predicting no change gives 0.44. That supports a large change's direction, and not its size. The other quantities are unchecked. No measured shift was compared for Ra.", "limits": "There is no silicon channel, gate metal or fixed charge, and the layer was put at the interface by hand. The potentials have no explicit long-range electrostatics. PET-MAD's energies favour large dipoles more than r²SCAN's do, so it probably exaggerates differences between layers. The slab's free faces can set its gap. The melt's height is fixed by an assumed volume for each oxide, which the added thickness mostly repeats.", "note": "This is one small glass. Its step scatters from glass to glass by 0.6 to 1.2 V, depending on the layer, so only the mean of many is a prediction. A state's shares are as the DFT code divides it among the atoms, and another division would give other shares.", "zero_of_the_shifts": "The blank only adds HfO₂ to HfO₂, which should shift nothing, yet its vacuum step lies 0.26 ± 0.05 V from that of the stack with no layer, for an unknown cause. So the zero of these shifts is unsure by about that much, and those from the blank were mostly more negative than the measured ones.", "threshold_shift_of_all_cells_V": {"mean": -1.103, "standard_error": 0.084, "cells": 127, "mean_from_the_stack_with_no_layer": -0.842}, "r2SCAN": {"vacuum_step_hafnia_less_silica_eV": -0.293, "slab_gap_eV": 4.015, "highest_filled_state_shares": {"O": 0.94, "Si": 0.0, "Hf": 0.05, "La": 0.0, "Ra": 0.0}, "lowest_empty_state_shares": {"O": 0.52, "Si": 0.1, "Hf": 0.05, "La": 0.27, "Ra": 0.06}, "threshold_shift_V": -0.474, "largest_force_left_eV_per_angstrom": 0.076, "dopants": {"La": {"effective_coordination_number": 5.15, "oxygen_bond_angstrom": 2.42, "share_of_its_oxygens_on_Si": 0.64, "share_of_its_oxygens_on_Hf": 0.5}, "Ra": {"effective_coordination_number": 5.03, "oxygen_bond_angstrom": 2.805, "share_of_its_oxygens_on_Si": 0.19, "share_of_its_oxygens_on_Hf": 0.88}}, "Si_O_Si_bridges": 42, "oxygens_on_one_Si": 12, "O_O_bonds": 0}, "structure_from_the_learned_potentials": {"cell_angstrom": [10.5, 10.5, 30.0], "elements": "O Si Si O O Si Si O O Si O O O O O O Si Si O O O O O Si O O O O O Si O O Si Si Si O O O O O Si O Si O O Si O Si O O O O O O Si Si Si O Si O Si O O O O O Si Si Si O O O O O Hf O O O O O Hf O Hf O Hf O O O O Hf O O O O O Hf O Hf Hf O Hf O O Hf Hf O O O O Hf O O Hf O O Hf Hf O Hf Hf O Hf Hf O O O Hf O O O O Hf O Hf O O Hf Hf O O O O O O O La La La O O O Ra O O Ra O O Ra O La O Ra", "tags": "100010010110110111110011000011111010011100101100100110011100101100100111222212212121221211222221122221211212112212211212111111212112211222111111111111111111111111", "positions_angstrom": [[0.976, 5.676, 10.116], [0.858, 0.258, 6.634], [0.683, 7.931, 6.286], [0.767, 7.976, 7.916], [7.386, 4.141, 13.361], [5.648, 7.048, 6.54], [1.409, 3.101, 6.699], [4.14, 8.955, 11.481], [6.904, 7.275, 5.488], [4.689, 1.978, 11.176], [2.268, 7.467, 12.544], [8.52, 2.298, 8.161], [5.318, 3.454, 11.683], [5.964, 1.1, 10.825], [2.857, 6.079, 8.006], [3.869, 1.457, 12.443], [2.237, 4.333, 15.154], [6.881, 3.972, 11.874], [8.136, 8.003, 11.227], [1.988, 8.866, 10.128], [10.346, 3.455, 6.441], [1.143, 9.414, 5.752], [3.869, 1.289, 15.116], [9.274, 9.194, 11.249], [4.306, 6.373, 5.884], [8.108, 4.556, 6.94], [7.948, 8.412, 7.573], [8.141, 2.042, 5.688], [8.312, 0.045, 11.17], [8.24, 3.112, 9.557], [9.366, 5.91, 11.588], [10.173, 9.354, 12.553], [4.998, 8.707, 12.852], [8.178, 8.204, 5.952], [6.714, 10.205, 10.996], [1.36, 10.481, 8.157], [1.685, 6.778, 5.758], [3.774, 1.917, 9.845], [6.442, 9.395, 9.605], [2.729, 3.326, 13.871], [8.206, 0.493, 6.242], [6.148, 6.028, 7.689], [10.377, 4.791, 10.961], [6.993, 0.261, 7.337], [5.37, 7.164, 13.129], [2.857, 8.046, 11.168], [1.627, 2.932, 8.286], [8.802, 3.104, 6.765], [10.014, 9.273, 9.817], [5.395, 8.51, 7.27], [6.852, 3.969, 9.191], [9.629, 3.937, 9.769], [3.406, 6.664, 10.435], [9.749, 0.4, 6.756], [2.838, 5.842, 6.412], [2.336, 2.69, 9.725], [8.072, 6.453, 10.791], [6.824, 5.532, 11.293], [6.639, 9.308, 8.005], [1.596, 1.596, 6.066], [3.042, 1.681, 13.82], [2.412, 4.269, 6.126], [6.334, 9.555, 12.44], [7.876, 2.841, 11.136], [9.667, 7.594, 5.762], [8.064, 9.692, 5.247], [2.503, 5.646, 9.529], [0.899, 9.18, 9.007], [7.376, 5.182, 8.257], [8.228, 6.207, 9.202], [1.289, 2.084, 10.741], [2.971, 4.199, 10.083], [4.645, 6.583, 22.942], [4.315, 8.332, 24.753], [3.166, 10.083, 24.327], [7.124, 4.833, 24.706], [9.338, 2.28, 14.358], [9.568, 8.336, 24.75], [7.166, 10.086, 22.747], [10.49, 8.032, 15.891], [0.502, 1.333, 23.22], [0.858, 2.906, 18.684], [5.759, 4.832, 23.228], [0.369, 8.125, 21.215], [3.169, 3.082, 24.324], [1.871, 4.838, 24.703], [0.933, 7.559, 18.694], [7.172, 6.577, 22.745], [2.758, 9.299, 16.521], [8.098, 10.392, 20.687], [4.642, 3.083, 22.934], [4.641, 10.085, 22.942], [9.894, 6.586, 22.937], [1.87, 1.333, 24.693], [9.567, 4.838, 24.753], [3.283, 8.542, 18.483], [1.886, 10.149, 18.763], [8.422, 6.583, 24.33], [5.757, 1.335, 23.231], [9.565, 1.329, 24.748], [8.421, 3.084, 24.335], [10.483, 0.268, 16.771], [1.917, 3.087, 22.74], [1.705, 2.956, 20.434], [9.315, 4.189, 14.203], [7.172, 3.083, 22.748], [6.328, 2.773, 18.912], [9.893, 3.087, 22.945], [0.857, 1.311, 21.144], [4.722, 10.047, 15.949], [9.887, 10.083, 22.932], [7.126, 8.332, 24.699], [10.314, 9.021, 17.694], [1.917, 10.08, 22.74], [1.921, 6.582, 22.74], [5.091, 1.097, 19.38], [7.343, 3.124, 20.616], [4.311, 1.337, 24.752], [7.359, 6.267, 20.614], [3.169, 6.582, 24.328], [0.095, 3.952, 12.325], [6.565, 8.59, 18.546], [1.796, 6.802, 20.487], [6.037, 4.856, 21.106], [3.448, 2.256, 19.764], [7.111, 0.081, 18.969], [0.508, 4.837, 23.226], [5.027, 8.284, 17.211], [1.874, 8.335, 24.697], [8.542, 4.77, 20.148], [2.777, 8.565, 20.568], [8.42, 10.082, 24.329], [7.123, 1.337, 24.708], [1.176, 9.886, 20.592], [6.672, 10.027, 15.758], [4.314, 4.829, 24.747], [0.506, 8.336, 23.222], [5.755, 8.334, 23.228], [4.822, 9.541, 19.411], [6.105, 1.335, 21.155], [1.123, 4.879, 20.889], [9.784, 9.879, 19.666], [7.254, 8.368, 20.575], [8.38, 8.469, 17.603], [0.634, 4.513, 15.115], [2.046, 1.426, 17.202], [3.877, 5.507, 12.738], [1.593, 8.829, 14.502], [3.264, 6.526, 19.048], [8.524, 5.107, 15.732], [4.54, 0.911, 17.465], [8.129, 1.442, 16.719], [6.623, 6.554, 18.803], [4.17, 9.254, 14.113], [4.848, 4.811, 17.772], [2.686, 3.704, 16.551], [8.72, 1.752, 20.657], [10.245, 5.199, 17.764], [1.668, 0.811, 13.798], [10.374, 1.457, 12.421], [3.017, 5.708, 14.802], [7.928, 7.733, 14.952]]}, "structure_after_r2SCAN": {"cell_angstrom": [10.5, 10.5, 30.0], "elements": "O Si Si O O Si Si O O Si O O O O O O Si Si O O O O O Si O O O O O Si O O Si Si Si O O O O O Si O Si O O Si O Si O O O O O O Si Si Si O Si O Si O O O O O Si Si Si O O O O O Hf O O O O O Hf O Hf O Hf O O O O Hf O O O O O Hf O Hf Hf O Hf O O Hf Hf O O O O Hf O O Hf O O Hf Hf O Hf Hf O Hf Hf O O O Hf O O O O Hf O Hf O O Hf Hf O O O O O O O La La La O O O Ra O O Ra O O Ra O La O Ra", "tags": "100010010110110111110011000011111010011100101100100110011100101100100111222212212121221211222221122221211212112212211212111111212112211222111111111111111111111111", "positions_angstrom": [[0.96, 5.761, 10.041], [0.858, 0.258, 6.634], [0.683, 7.931, 6.286], [0.767, 7.976, 7.916], [7.488, 4.158, 13.34], [5.648, 7.048, 6.54], [1.409, 3.101, 6.699], [4.214, 8.974, 11.43], [6.904, 7.275, 5.488], [4.755, 2.027, 11.106], [2.346, 7.536, 12.553], [8.52, 2.298, 8.161], [5.401, 3.475, 11.654], [6.031, 1.19, 10.646], [2.857, 6.079, 8.006], [3.989, 1.46, 12.382], [2.387, 4.43, 15.017], [6.961, 3.981, 11.871], [8.116, 8.037, 11.221], [2.023, 8.884, 10.1], [10.346, 3.455, 6.441], [1.143, 9.414, 5.752], [3.876, 1.341, 15.071], [9.263, 9.219, 11.243], [4.306, 6.373, 5.884], [8.108, 4.556, 6.94], [7.948, 8.412, 7.573], [8.141, 2.042, 5.688], [8.354, 0.096, 11.056], [8.26, 3.133, 9.545], [9.382, 5.945, 11.543], [10.111, 9.395, 12.572], [5.093, 8.819, 12.809], [8.178, 8.204, 5.952], [6.752, 10.298, 10.922], [1.36, 10.481, 8.157], [1.685, 6.778, 5.758], [3.82, 1.996, 9.788], [6.448, 9.399, 9.592], [2.827, 3.368, 13.766], [8.206, 0.493, 6.242], [6.148, 6.028, 7.689], [10.389, 4.84, 10.881], [6.993, 0.261, 7.337], [5.565, 7.308, 13.085], [2.903, 8.089, 11.161], [1.627, 2.932, 8.286], [8.802, 3.104, 6.765], [10.026, 9.231, 9.82], [5.395, 8.51, 7.27], [6.852, 3.969, 9.191], [9.63, 4.005, 9.676], [3.428, 6.697, 10.413], [9.749, 0.4, 6.756], [2.838, 5.842, 6.412], [2.348, 2.7, 9.725], [8.068, 6.492, 10.783], [6.84, 5.544, 11.288], [6.639, 9.308, 8.005], [1.596, 1.596, 6.066], [3.114, 1.726, 13.731], [2.412, 4.269, 6.126], [6.371, 9.744, 12.387], [7.959, 2.863, 11.126], [9.667, 7.594, 5.762], [8.064, 9.692, 5.247], [2.504, 5.68, 9.538], [0.899, 9.18, 9.007], [7.376, 5.182, 8.257], [8.204, 6.234, 9.19], [1.324, 2.01, 10.699], [2.922, 4.228, 10.104], [4.942, 6.692, 22.917], [4.612, 8.442, 24.728], [3.463, 10.192, 24.302], [7.42, 4.942, 24.682], [9.563, 2.423, 14.375], [9.865, 8.445, 24.725], [7.463, 10.196, 22.723], [10.7, 8.062, 15.928], [0.799, 1.442, 23.196], [1.068, 2.979, 18.687], [6.056, 4.942, 23.204], [0.634, 8.23, 21.199], [3.466, 3.192, 24.3], [2.168, 4.948, 24.678], [1.144, 7.661, 18.682], [7.469, 6.686, 22.721], [2.955, 9.364, 16.494], [8.331, 10.501, 20.655], [4.939, 3.192, 22.909], [4.938, 10.195, 22.918], [10.19, 6.696, 22.912], [2.167, 1.442, 24.668], [9.864, 4.948, 24.729], [3.506, 8.649, 18.438], [2.09, 10.241, 18.73], [8.719, 6.693, 24.305], [6.054, 1.444, 23.207], [9.862, 1.438, 24.724], [8.717, 3.193, 24.31], [10.749, 0.317, 16.682], [2.214, 3.196, 22.716], [1.961, 3.067, 20.386], [9.464, 4.314, 14.144], [7.469, 3.193, 22.724], [6.621, 2.872, 18.853], [10.19, 3.196, 22.92], [1.149, 1.42, 21.122], [4.918, 10.154, 15.877], [10.183, 10.192, 22.907], [7.423, 8.442, 24.674], [10.525, 9.122, 17.679], [2.214, 10.19, 22.715], [2.218, 6.692, 22.716], [5.37, 1.24, 19.294], [7.603, 3.239, 20.575], [4.608, 1.447, 24.728], [7.566, 6.369, 20.564], [3.466, 6.691, 24.303], [0.149, 3.966, 12.191], [6.775, 8.699, 18.532], [2.035, 6.913, 20.443], [6.286, 4.94, 21.081], [3.698, 2.418, 19.626], [7.338, 0.2, 18.945], [0.804, 4.946, 23.201], [5.28, 8.443, 17.147], [2.17, 8.444, 24.672], [8.763, 4.9, 20.072], [3.014, 8.679, 20.519], [8.717, 10.192, 24.304], [7.42, 1.447, 24.683], [1.411, 9.997, 20.559], [6.82, 10.193, 15.521], [4.61, 4.938, 24.723], [0.803, 8.446, 23.197], [6.052, 8.444, 23.204], [5.038, 9.682, 19.354], [6.328, 1.466, 21.114], [1.402, 4.983, 20.858], [10.011, 9.967, 19.659], [7.466, 8.487, 20.56], [8.556, 8.675, 17.544], [0.833, 4.831, 14.834], [2.263, 1.536, 17.191], [4.136, 5.601, 12.685], [1.723, 8.951, 14.536], [3.493, 6.654, 18.996], [8.709, 5.121, 15.707], [4.818, 1.031, 17.375], [8.297, 1.529, 16.693], [6.763, 6.677, 18.798], [4.256, 9.361, 14.057], [4.99, 4.881, 17.796], [2.648, 3.829, 16.473], [8.96, 1.853, 20.698], [10.575, 5.293, 17.636], [1.748, 0.854, 13.65], [10.387, 1.494, 12.416], [3.381, 5.689, 14.741], [8.105, 7.906, 14.97]]}, "run_times": ["melt and quench of 2 cells with the learned potential PET-MAD, 64 runs (162 atoms): 2,928 to 5,736 s each on 4 vCPUs (AMD EPYC, Intel Xeon).", "r²SCAN relaxation, 128 runs (162 atoms): 255 to 2,929 s each on 16 vCPUs (AMD EPYC, Intel Xeon).", "HSE06 single point, 4 runs (162 atoms): 498 to 577 s each on 16 vCPUs (AMD EPYC)."]}